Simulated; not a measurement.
{"formula": "YMg3Cu3", "space_group": "P6_3/m", "property": "orbital make-up of the electronic states", "method": {"name": "r²SCAN, with Löwdin's projections of the states", "program": "our DFT code", "known_error": "In our tests on 61 crystals, our DFT code and VASP agreed within 0.05 eV on a centre and 1 point on a share nine times in ten, but another choice of orbitals often changes a share by 10 to 60% of itself, and typically moves a centre by 0.1 eV, or by 0.3 for an early metal's d and 0.7 for a metal's p."}, "notes": ["Our DFT code projects the states on free atoms' orbitals, made orthogonal by Löwdin's method, and our own script averages over energy, so counts and shares are approximate.", "A shell's centre is the mean energy of the middle 80% of its filled states, over all its element's atoms, and its marks are the means around their 10% and 90% points. Its count includes its share of the bonds, so a formally empty shell has one too.", "Energies are from the Fermi level, and states are counted down to −12 eV, or −17 for Y 4d. A shell may have gaps between its marks, so its centre is a mean and needn't be a level. Weight in a distant band can pull a mark far out, and the centre too.", "Densities of states are of both spins, and are converged to about 5%, except beside narrow peaks and in dips. Those at the Fermi level are averaged over about 0.1 eV, so beside a steep edge they take in its tail.", "The d shell of Y is wide enough to take in part of the neighbours' states, so its weight in the filled states and at the Fermi level can be too high."], "caution": "Some of these results are doubtful; see the notes after them.", "structure": {"cell": {"a": 8.203, "c": 4.436}, "sites": [["Y", "2c", "1/3", "2/3", 0.25], ["Mg", "6h", 0.262, 0.0321, 0.25], ["Cu", "6h", 0.4613, 0.4053, 0.25]], "relaxed_in": "r²SCAN", "starting_structure": "a calculated one from the Alexandria database"}, "values": {"filled_shells": {"Y 4d": {"electrons_per_atom": 2.6, "centre_eV": -2.34, "lower_mark_eV": -4.6, "upper_mark_eV": -0.3}, "Cu 3d": {"electrons_per_atom": 9.8, "centre_eV": -3.25, "lower_mark_eV": -3.9, "upper_mark_eV": -2.6}}, "states_at_the_fermi_level_per_eV_per_atom": 0.44, "mean_states_per_eV_per_atom_in_ranges_from_the_fermi_level": {"−1.5 to 0 eV": 0.4, "−0.3 to 0 eV": 0.41, "0 to 0.3 eV": 0.46, "0 to 1.5 eV": 0.43}, "shares_at_the_fermi_level_percent": {"Y 4d": 34, "Cu 3d": 6, "the rest": 60}, "states_at_the_fermi_level_per_eV_per_atom_of_its_element": {"Y 4d": 1.03, "Cu 3d": 0.063}}, "ground_state": {"method": "r²SCAN", "program": "our DFT code", "energy_above_hull_meV_per_atom": 59, "magnetic_order": "none"}, "notes_on_the_results": {"notes": ["Within 1.5 eV of the Fermi level the density of states, per eV and atom and averaged over about 0.1 eV, is highest (0.50) at +0.70 eV. Within 1.5 eV of the Fermi level it is lowest (0.36) at −1.20 eV.", "The rest of the states lies in shells that aren't named, such as most elements' outer s, or in no orbital, as between the atoms. At the Fermi level it is so large that the named shells are a poor description. Most metals' empty p shells aren't projected on, so their neighbours' counts and shares take in part of that weight."]}, "run_times": {"this_property": ["Our DFT code, r²SCAN single point with density of states (14 atoms, 200 k-points, 1,500-point k-mesh for the density of states): 51 s on 16 vCPUs (Intel Xeon)."]}}